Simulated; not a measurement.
{"formula": "NaSc(BH4)4", "space_group": "Cmcm", "property": "electronic permittivity and Born charges", "method": {"name": "HSE06 perturbation theory, with the ions held, on the structure from r²SCAN", "program": "dft", "known_error": "In our tests of HSE06 on 19 crystals without moments, the electronic permittivity was typically 2% from the measured one, and at worst 35% too low."}, "notes": ["The indices and the reflectance, at normal incidence, hold well below the gap and above the vibrations, and the polarisability is by Clausius and Mossotti's relation. A single permittivity is a mean over directions, and the single index and the reflectance follow from the mean electronic permittivity. The principal indices are listed lowest first, and the birefringence is their spread.", "Tensors have x along a and y in the plane of a and b, and a Born tensor is that of the atom at its site's listed position, with a row for each direction of the field. An element's sites are numbered in the structure's order.", "The remaining notes are on the crystal's structure and ground state.", "The gap in r²SCAN is typically 20 to 30% too narrow, by our tests."], "caution": "Some of these results are doubtful; see the notes after them.", "values": {"electronic_permittivity": 2.45, "refractive_index": 1.57, "principal_refractive_indices": [1.563, 1.563, 1.571], "birefringence": 0.008, "reflectance_below_the_gap": 0.049, "electronic_polarisability_Å3_per_formula_unit": 16.6, "electronic_permittivity_tensor": [[2.47, 0, 0], [0, 2.44, 0], [0, 0, 2.44]], "born_charges_e": [{"site": "Na", "mean": 1.23, "tensor": [[1.24, 0, 0], [0, 1.29, -0.2], [0, 0.17, 1.15]]}, {"site": "Sc", "mean": 2.66, "tensor": [[2.69, 0, 0], [0, 2.66, 0], [0, 0, 2.63]]}, {"site": "B1", "mean": 0.02, "tensor": [[0.05, 0, 0], [0, -0.06, 0.05], [0, -0.01, 0.06]]}, {"site": "B2", "mean": 0.01, "tensor": [[0.02, 0.08, 0], [-0.03, 0.04, 0], [0, 0, -0.04]]}, {"site": "H1", "mean": -0.17, "tensor": [[-0.03, 0, 0], [0, -0.22, 0.2], [0, 0.19, -0.26]]}, {"site": "H2", "mean": -0.25, "tensor": [[-0.08, 0, 0], [0, -0.4, -0.06], [0, -0.19, -0.27]]}, {"site": "H3", "mean": -0.22, "tensor": [[-0.43, 0.23, 0], [0.19, -0.15, 0], [0, 0, -0.09]]}, {"site": "H4", "mean": -0.26, "tensor": [[-0.31, 0.23, 0], [0.07, -0.4, 0], [0, 0, -0.08]]}, {"site": "H5", "mean": -0.26, "tensor": [[-0.21, 0.05, -0.07], [0, -0.21, -0.16], [-0.16, -0.11, -0.37]]}, {"site": "H6", "mean": -0.27, "tensor": [[-0.38, -0.11, -0.15], [-0.15, -0.18, -0.01], [-0.07, 0.05, -0.23]]}]}, "structure": {"cell": {"a": 8.065, "b": 11.863, "c": 8.91}, "sites": [["Na", "4a", 0, 0, 0], ["Sc", "4c", 0, 0.35, 0.25], ["B", "8f", 0, 0.2386, 0.0387], ["B", "8g", 0.2347, 0.4632, 0.25], ["H", "8f", 0, 0.1835, 0.5737], ["H", "8f", 0, 0.3395, 0.0078], ["H", "8g", 0.1411, 0.019, 0.25], ["H", "8g", 0.2345, 0.8618, 0.25], ["H", "16h", 0.1226, 0.2217, 0.1182], ["H", "16h", 0.1486, 0.4826, 0.1394]], "relaxed_in": "r²SCAN", "starting_structure": "a calculated one from the Materials Project"}, "ground_state": {"method": "r²SCAN", "program": "dft", "energy_above_hull_meV_per_atom": 0, "magnetic_order": "none"}, "notes_on_the_results": {"notes": ["The structure's stability wasn't tested in HSE06. In r²SCAN a vibration at Γ is imaginary, at 155i cm⁻¹."]}, "run_times": {"this_property": ["HSE06 single point (44 atoms, 8 k-points): 12 s on 16 vCPUs (AMD EPYC).", "HSE06 DFPT permittivity and Born charges with their ground state (44 atoms, 8 k-points, further k-points of its own for the field's response): 33 s on 16 vCPUs (AMD EPYC).", "Together these used 12 vCPU-minutes."]}}